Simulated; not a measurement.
{"formula": "Y6CAs2", "space_group": "P2_1/c", "property": "orbital make-up of the electronic states", "method": {"name": "r²SCAN, with Löwdin's projections of the states", "program": "our DFT code", "known_error": "In our tests on 61 crystals, our DFT code and VASP agreed within 0.05 eV on a centre and 1 point on a share nine times in ten, but another choice of orbitals often changes a share by 10 to 60% of itself, and typically moves a centre by 0.1 eV, or by 0.3 for an early metal's d and 0.7 for a metal's p."}, "notes": ["Our DFT code projects the states on free atoms' orbitals, made orthogonal by Löwdin's method, and our own script averages over energy, so counts and shares are approximate.", "A shell's centre is the mean energy of the middle 80% of its filled states, over all its element's atoms, and its marks are the means around their 10% and 90% points. Its count includes its share of the bonds, so a formally empty shell has one too.", "Energies are from the Fermi level, and states are counted down to −17 eV. A shell may have gaps between its marks, so its centre is a mean and needn't be a level. Weight in a distant band can pull a mark far out, and the centre too.", "Densities of states are of both spins, and are converged to about 5%, except beside narrow peaks and in dips. Those at the Fermi level are averaged over about 0.1 eV, so beside a steep edge they take in its tail.", "The rest of the states lies in shells that aren't named, such as most elements' outer s, or in no orbital, as between the atoms. Most metals' empty p shells aren't projected on, so their neighbours' counts and shares take in part of that weight.", "The d shell of Y is wide enough to take in part of the neighbours' states, so its weight in the filled states and at the Fermi level can be too high.", "The remaining notes are on the crystal's structure and ground state.", "r²SCAN can give a metal moments that are too large, or that the real one lacks, and can choose the wrong order."], "structure": {"cell": {"a": 6.382, "b": 7.432, "c": 11.196, "beta": 122.43}, "sites": [["Y", "4e", 0.106, 0.0315, 0.2446], ["Y", "4e", 0.2017, 0.6988, 0.0562], ["Y", "4e", 0.3788, 0.171, 0.0549], ["C", "2a", 0, 0, 0], ["As", "4e", 0.321, 0.1201, 0.7548]], "relaxed_in": "r²SCAN", "starting_structure": "a calculated one from the Alexandria database"}, "values": {"filled_shells": {"Y 4d": {"electrons_per_atom": 2.0, "centre_eV": null, "lower_mark_eV": null, "upper_mark_eV": -0.4}, "C 2p": {"electrons_per_atom": 3.4, "centre_eV": -2.33, "lower_mark_eV": -3.5, "upper_mark_eV": -1.4}, "As 4s": {"electrons_per_atom": 1.5, "centre_eV": -11.36, "lower_mark_eV": -11.6, "upper_mark_eV": -10.6}, "As 4p": {"electrons_per_atom": 3.9, "centre_eV": -3.43, "lower_mark_eV": -4.4, "upper_mark_eV": -2.2}}, "states_at_the_fermi_level_per_eV_per_atom": 0.41, "mean_states_per_eV_per_atom_in_ranges_from_the_fermi_level": {"−1.5 to 0 eV": 0.59, "−0.3 to 0 eV": 0.4, "0 to 0.3 eV": 0.63, "0 to 1.5 eV": 0.74}, "shares_at_the_fermi_level_percent": {"Y 4d": 84, "C 2p": 3, "As 4p": 3, "the rest": 10}, "states_at_the_fermi_level_per_eV_per_atom_of_its_element": {"Y 4d": 0.52, "C 2p": 0.1, "As 4s": 0.006, "As 4p": 0.051}}, "ground_state": {"method": "r²SCAN", "program": "our DFT code", "energy_above_hull_meV_per_atom": 24, "magnetic_order": "ferromagnetic", "kind_of_order_is_decided_in_this_method": false}, "notes_on_the_results": {"notes": ["Part of Y 4d lies far down, among the s bands, which pull its lower mark down to −6.5 eV, and can pull its centre too, which comes out at −1.96 eV, so neither is given as a value.", "Within 1.5 eV of the Fermi level the density of states, per eV and atom and averaged over about 0.1 eV, is highest (1.05) at −0.75 eV. It stays above half of that from −1.08 to −0.23 eV. Within 1.5 eV of the Fermi level it is lowest (0.070) at the lower end of that range."]}, "run_times": {"this_property": ["Our DFT code, r²SCAN single point with density of states (18 atoms, 120 k-points, 693-point k-mesh for the density of states, spin-polarised): 3.4 min on 16 vCPUs (AMD EPYC)."]}}